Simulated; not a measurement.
{"formula": "YAgAu", "space_group": "I4mm", "property": "Mössbauer parameters", "of": {"nucleus": "197Au"}, "method": {"name": "r²SCAN", "program": "dft", "known_error": "Those of linear gold(I) were 11 to 38% too small, and those of square-planar gold(III) up to 1.9 mm/s off, most of all where the measured one is near zero."}, "notes": ["Spin–orbit coupling is left out, which can move the gradients at and beside Au. In our tests it moved some heavy elements' by next to nothing, and Bi's in Bi₂Se₃ by over half.", "The line was fitted to shifts from −1.47 to +2.45 mm/s, so one outside that range may be further off."], "values": {"sites": {"Au": {"isomer_shift_mm_per_s": null, "quadrupole_splitting_mm_per_s": -1.43, "Vzz_1e21_V_per_m2": -13.5, "asymmetry": 0, "Vzz_axis": "along c (along its bonds to Ag and Y)"}}}, "structure": {"cell": {"a": 3.727, "c": 9.07}, "sites": [["Y", "2a", 0, 0, 0], ["Ag", "2a", 0, 0, 0.3262], ["Au", "2a", 0, 0, 0.6605]], "relaxed_in": "r²SCAN", "starting_structure": "a calculated one from the Open Quantum Materials Database"}, "ground_state": {"method": "r²SCAN", "program": "dft", "energy_above_hull_meV_per_atom": 0, "magnetic_order": "none"}, "notes_on_the_results": {"notes": ["The parameters are for atoms at rest. Velocities are for the γ ray of 77.3 keV. The splitting has the sign of eQVzz, for the ground level's tabulated quadrupole moment Q of +547 mb (Stone, IAEA, INDC(NDS)-0833, 2021).", "At Au the isomer shift comes out as +5.20 mm/s.", "By Löwdin's projections in the DFT code, Au's d orbitals hold 9.63 electrons, and dxy + dx²−y² − (dxz + dyz)/2 − dz² is +0.02, with z along the axis of Vzz. These counts move charge from anions to cations, so they compare only between sites with like neighbours, and to about 0.03 electron. A positive imbalance makes Vzz more positive, but uneven p orbitals, which aren't counted, often outweigh it.", "The isomer shift is against a source in Pt, from the density at the nucleus by a straight line that is fitted to the measured shifts of 12 sites. It misses those by nearly a fifth of their range, so the shift isn't given as a value."]}, "run_times": {"this_property": ["r²SCAN single point with electric field gradients (3 atoms, 16,200 k-points): 1.9 min on 4 vCPUs (Intel Xeon).", "r²SCAN single point with electric field gradients on a coarser k-mesh as a check (3 atoms, 6,561 k-points): 46 s on 4 vCPUs (Intel Xeon).", "r²SCAN single point (3 atoms, 3,888 k-points): 31 s on 4 vCPUs (AMD EPYC).", "Together these used 13 vCPU-minutes."]}}